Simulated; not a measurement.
{"formula": "CsCdP3O9", "space_group": "Pnma", "property": "point defect", "of": {"defect": "interstitial Cs"}, "method": {"name": "r²SCAN supercell at one k-point, searched from several starting structures in PBEsol, corrected for its size, and set against HSE06's band edges", "program": "VASP 6.6.1, with our DFT code for the band edges and the permittivity, and pydefect 0.10.1 for the correction"}, "notes": ["Charges from +1 to −1 were calculated, in a supercell of 112 atoms whose images lie 12.2 Å apart. There, at one mean-value k-point, away from Γ, VASP relaxed six defect structures with PBEsol, and then, with r²SCAN, the best at each charge that the defect held. A relaxation stops, often at its first step in the second functional, once it is predicted to gain under 4 meV more in the first or 8 meV in the second, and that gain is counted. One that runs out of steps may have up to 50 meV left. The size correction (after Kumagai and Oba) uses a static permittivity of 5.2 to 6.8 by axis.", "Only its likeliest places were calculated, so a lower one may have been missed. Only the nearest neighbours are listed, so longer bonds may be left out. HSE06 often makes so wide a gap too narrow, by a few tenths of an eV or, in the widest, by over 2 eV, so levels may lie further from one edge or both than is given, and one just inside the true gap may be missed. The edges' error also passes into the formation energies of charged states, and of those with a shallow or localised carrier.", "The remaining notes are on the crystal's structure and ground state.", "The gap in r²SCAN is typically 20 to 30% too narrow, by our tests."], "caution": "Some of these results are doubtful; see the notes after them.", "values": {"host_band_gap_eV": 6.42, "stable_charges": [1, 0], "further_charges_may_be_stable": true, "transition_levels": [{"charges": "+1/0", "above_valence_band_eV": null, "below_conduction_band_eV": null}], "formation_energy_with_fermi_level_at_valence_band_top_eV": {"+1": -2.74, "0": null}, "formation_energy_with_fermi_level_in_mid_gap_eV": 0.47, "growth_for_these_energies": {"favours_the_defect": "most", "chemical_potentials_from_elements_at_0_K_eV": {"Cs": -2.59}, "in_equilibrium_with": ["solid CsPO₃ from the Materials Project", "solid CdP₂ from the Materials Project", "solid Cd₂P₂O₇ from the Materials Project"]}, "opposite_growth": {"chemical_potentials_from_elements_at_0_K_eV": {"Cs": -4.43}, "in_equilibrium_with": ["O₂ gas at 1000 K and 1 bar", "solid CdP₂O₆ from the Materials Project", "solid CdP₄O₁₁ from the Materials Project"], "adds_to_formation_energy_eV": 1.84}, "unpaired_electrons": {"+1": 0, "0": 1}}, "structure": {"cell": {"a": 9.622, "b": 7.533, "c": 12.69}, "sites": [["Cs", "4c", 0.1141, 0.25, 0.0838], ["Cd", "4c", 0.4857, 0.25, 0.7212], ["P", "4c", 0.2042, 0.25, 0.5412], ["P", "8d", 0.2479, 0.0517, 0.3506], ["O", "4c", 0.0966, 0.25, 0.6237], ["O", "4c", 0.293, 0.25, 0.3159], ["O", "4c", 0.3553, 0.25, 0.5681], ["O", "8d", 0.121, 0.049, 0.8679], ["O", "8d", 0.1431, 0.5143, 0.2744], ["O", "8d", 0.1735, 0.0852, 0.4624]], "relaxed_in": "r²SCAN", "starting_structure": "a measured one from the Crystallography Open Database"}, "ground_state": {"method": "r²SCAN", "program": "our DFT code", "energy_above_hull_meV_per_atom": 0, "magnetic_order": "none"}, "notes_on_the_results": {"notes": ["Aligned by the mean electrostatic potential, HSE06's valence-band top lies 0.84 eV below r²SCAN's, and its conduction-band bottom 0.32 eV above r²SCAN's, whose gap is 5.26 eV with the supercell's settings. Unless it is said below, a deep level stays put while those edges move, so its depth changes by that edge's shift.", "It isn't known whether the defect can turn negative.", "At a charge of +1, it has 10 O at 3.00 to 3.58 Å, 3 P at 3.45 to 3.60 Å and 1 Cs at 3.47 Å. At a charge of 0 the defect has the localised electron. 32% of its orbital is on one P, with 53% in all on three O nearby. The P's 4 bonds to O, of 1.47 to 1.62 Å, lengthen by between 0.03 and 0.74 Å. The P moves 0.23 Å relative to those neighbours.", "From its element at 0 K, whatever else that would form, it costs 2.59 eV less.", "The following capture's numbers are only for information, and aren't settled, since the energy of one of its two charges isn't. At a charge of 0 the defect can capture a hole from the valence-band top, which frees 4.77 eV. The atoms then move, by 7.4 amu^½ Å in mass-weighted distance, and give 3.72 eV to phonons, so the emission peaks at 1.06 eV. Of that relaxation, 0.35 eV is the correction for the cell's size, mostly for the ions' polarisation beyond it. The motion and its forces are only those within the cell. By the forces that set off that motion, the phonons' mean energy is 45 meV, and so the Huang–Rhys factor is 82. That makes the band 0.96 eV wide at half its height in the cold, and 1.15 eV at 300 K. The two states' parabolas cross 0.08 eV up, which is the classical barrier to capture without light. Any error in HSE06's gap passes into these energies.", "At a charge of 0 the electron is loosely trapped. In our tests such ones came out up to 1.1 eV deeper than in HSE06, so that charge's energy and levels aren't settled.", "These numbers aren't settled, and are only for information. With the Fermi level at the valence-band top, the formation energy came out at 2.04 eV at a charge of 0. A localised carrier's energy is from an orbital of the distorted cell without it, and moves with its band edge from r²SCAN to HSE06. Counted from the valence-band top, the runs put the level (+1/0) at 4.78 eV.", "O₂ is taken as no richer than at 1000 K and 1 bar, and all else is at 0 K. With the Fermi level less than 2.74 eV above the valence-band top its energy is below zero, so it would form until it had pushed the Fermi level back."], "on_the_method": {"known_error": "This sort of defect wasn't checked systematically, but donors' levels deeper than 0.1 eV were 0.4 eV from measured ones on average, and anion vacancies' 0.6 eV; formation energies were 0.5 eV off for Schottky and Frenkel pairs, nearly all in halides, and a like calculation of neutral oxygen vacancies was 0.8 eV off."}}, "run_times": {"this_property": ["Our DFT code, r²SCAN single point (56 atoms, 12 k-points): 29 s on 4 vCPUs (AMD EPYC).", "Our DFT code, HSE06 single point with band energies (56 atoms, 8 k-points, bands at 1 k-point): 3.2 min on 32 vCPUs (AMD EPYC).", "Our DFT code, r²SCAN single point with band energies (56 atoms, 24 k-points, bands at 4 k-points): 18 s on 16 vCPUs (AMD EPYC).", "Our DFT code, r²SCAN DFPT Γ-point phonons, permittivity and Born charges with their ground state (56 atoms, 12 k-points, further k-points of its own for the field's response): 4.2 min on 16 vCPUs (AMD EPYC).", "pydefect, finite-size charge corrections, 14 runs: 2 to 7 s each on 4 vCPUs (AMD EPYC), summing to 50 s.", "Its runs, timed or not, include those on the perfect crystal, and any on an element, but not those behind its hull of competing phases."]}}